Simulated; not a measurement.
{"property": "core-level binding energies and their shifts (XPS)", "surface": "bare Pt(111)", "species": "What this step leaves on the surface.", "step": "Ligand's decomposition on a metal, on bare Pt(111): first OMe is adsorbed alone; and in this step it breaks at its C–H bond", "equation": "OMe* → H₂C=O* + H*", "notation": "A star marks what is bound to the surface.", "molecules": ["MeOH, methanol"], "structure_from": "r²SCAN+rVV10 in our DFT code relaxed it, after a search with a learned potential. In that functional the step's energy is -0.41 eV, where a negative one is downhill. That doesn't show that the step occurs, and the product may have lower forms.", "series": ["Core levels after a step on several surfaces: first OMe is adsorbed alone; and in this step it breaks at its C–H bond, changing the surface", "Core levels after a step on bare Pt(111): first L is adsorbed alone; and in this step it breaks at its C–H bond, changing the ligand L"], "slab": "The slab was cut from the bulk crystal, with 4 atomic layers. The lowest 2 are held at the bulk's places. Here its cell has 64 Pt, C, O and 3 H in all, on 1.07 nm², which makes 0.94 of the added species per nm².", "definition": "A binding energy is the energy that takes one electron out of that atom's core shell, with the other electrons relaxed and the nuclei held, as in the main line of an X-ray photoelectron spectrum (XPS). It counts from the Fermi level. For a shift from a gas, the clean face's work function is added. A shift is this line less the other, so that a positive one is a higher binding energy. Its initial-state part is the change in the depth of the shell's Kohn–Sham level without a hole, and its final-state part is the rest, which is negative where the hole is better screened. Satellites, multiplets and vibrations are left out.", "method": "Plane-wave PAW DFT in VASP 6.6.1, in r²SCAN, RPBE and PBEsol, all on that one structure, with a cutoff of 450 eV, real-space projectors, Gaussian smearing of 0.15 eV, a Γ-centred 3×3 mesh, and the Coulomb kernel cut off across the vacuum. The PAW files are Pt, C, O and H. Each energy is the difference of two self-consistent total energies, with and without the hole (ΔSCF). The hole is spherical and has no spin, and the rest of the core is frozen. The runs have no spin. The electron goes to the Fermi level. Our own classical correction, for a charge and its mirror image with the calculated dipole, takes out the repulsion of the hole's periodic images. Charges are Bader's, from critic2, and count the hole's own. They're only a rough guide to a shift, since a hole makes its atom's basin swell, and the border between two atoms of one element moves easily. So a species' gain of Bader electrons overstates what the hole draws from the slab, most of all where its atom is bonded to the surface. A bond here is a distance within about 0.4 Å of the sum of two covalent radii.", "scale": "The calculation gives only differences, so each functional is made to match one measured line of each element, which no shift depends on: O 1s at 539.9 eV in H2O gas (as given by Ozaki et al., 2016); C 1s at 290.84 eV in CH4 gas (as given by Wang and Chong, 2025); Pt 4f7/2 at 71.07 eV from the Fermi level in platinum (as given by NIST Technical Note 1289).", "known_errors": "Our lab check was on faces of metals, clean and with atoms or small molecules. r²SCAN missed 19 measured shifts of the substrate's own top atoms by 0.07 eV on average, or 20% of their mean size (RPBE by 0.06 eV and PBEsol by 0.06 eV), and by 0.1 at most, and had the right sign in 15 of the 15 of 0.2 eV or more. It missed 34 binding energies by 0.20 eV on average, or 0.05% (RPBE by 0.26 eV and PBEsol by 0.27 eV), and by 0.7 at most. In a change of those from one species or surface to another it missed by 0.29 eV, or 23% of the changes' mean size. That met our own marks. On the molecules by which we chose the PAW files, r²SCAN's shifts differed on average from those of all-electron PySCF, whose whole core relaxes, by 0.03 eV for O (2%; 8 molecules; 0.05 eV in the final-state part alone), 0.05 eV for C (1%; 10 molecules; 0.03 eV in the final-state part alone) and 0.03 eV for Pt (2%; 3 molecules; 0.05 eV in the final-state part alone). In tests on Al, Cu or Ru, a line moved by 0.02 eV on average and 0.07 at most with the holes twice as far apart, at the same coverage (6 holes, in PBEsol); by 0.01 eV on average and 0.02 at most with a finer k-mesh (6 holes, in PBEsol); by 0.04 eV on average and 0.14 at most with a cutoff of 600 eV and exact projectors (6 holes, in r²SCAN). At the top of a tall species the holes' distance moved one by 0.11 eV. No thicker slab of a metal was tested. No shift of a surface species from a free molecule was checked against measurements, and such a one also has the error of the face's vacuum level. The lines are for this coverage, and include the field of the species in the other cells. In three PBEsol tests outside metals, a quarter of the coverage moved a line by 0.14 to 0.37 eV, or 14 to 27% of the species' change to the vacuum level. A line also depends on its structure: bonds 0.02 Å shorter moved one molecule's Hf 4f by 0.22 eV.", "doubts_on_the_structure": ["The program warned of the electronic state or energy of the lowest product (unconfirmed nonmagnetic state)."], "substrate": {"about": "Its own lines are of a hole in a supercell of 64 atoms of the bulk crystal, at the slab's calculated lattice. The scales' crystals have lattices of their own, so even a pure metal's line can differ a little from the one that sets its scale.", "binding_energy_eV": {"Pt 4f7/2": {"r²SCAN": 71.06, "RPBE": 71.06, "PBEsol": 71.06}}, "clean_face's_work_function_eV": {"r²SCAN": 5.79, "RPBE": 5.53, "PBEsol": 5.84}, "work_function_with_the_species_in_r²SCAN_eV": 5.44}, "lines": [{"line": "O 1s", "atom": "O1", "which_is": "O in CH2O, bonded to C, and to 2 Pt of the surface", "atoms_like_it_with_itself": 1, "bond_lengths_ang": {"C": [1.38], "surface Pt": [2.18, 2.18]}, "height_over_the_clean_face's_outermost_heavy_atom_ang": 1.7, "binding_energy_eV": {"r²SCAN": 530.24, "RPBE": 530.35, "PBEsol": 530.53}, "shifts": [{"from": "free MeOH's O bonded to H and C", "eV": {"r²SCAN": -3.07, "RPBE": -3.2, "PBEsol": -2.81}, "initial-state_part_in_r²SCAN_eV": 2.49, "final-state_part_in_r²SCAN_eV": -5.56}], "in_r²SCAN": {"bader_charge_without_and_with_the_hole_e": [-0.94, -0.69], "species'_gain_of_bader_electrons_with_the_hole": 0.79, "correction_for_the_hole's_images_already_included_eV": 0.0}}, {"line": "C 1s", "atom": "C2", "which_is": "C in CH2O, bonded to 2 H and O, and to Pt of the surface", "atoms_like_it_with_itself": 1, "bond_lengths_ang": {"H": [1.09, 1.09], "O": [1.38], "surface Pt": [2.06]}, "height_over_the_clean_face's_outermost_heavy_atom_ang": 1.9, "binding_energy_eV": {"r²SCAN": 284.54, "RPBE": 284.59, "PBEsol": 284.63}, "shifts": [{"from": "free MeOH's C bonded to 3 H and O", "eV": {"r²SCAN": -2.18, "RPBE": -2.32, "PBEsol": -2.01}, "initial-state_part_in_r²SCAN_eV": 1.91, "final-state_part_in_r²SCAN_eV": -4.09}], "in_r²SCAN": {"bader_charge_without_and_with_the_hole_e": [0.45, -0.48], "species'_gain_of_bader_electrons_with_the_hole": 0.87, "correction_for_the_hole's_images_already_included_eV": -0.01}}, {"line": "Pt 4f7/2", "atom": "Pt3", "which_is": "surface Pt bonded to 9 Pt, and to O of the species", "atoms_like_it_with_itself": 2, "bond_lengths_ang": {"Pt": "2.69 to 2.91", "species O": [2.18]}, "height_over_the_clean_face's_outermost_heavy_atom_ang": 0.0, "binding_energy_eV": {"r²SCAN": 71.08, "RPBE": 71.04, "PBEsol": 71.04}, "shifts": [{"from": "the substrate's own line", "eV": {"r²SCAN": 0.02, "RPBE": -0.02, "PBEsol": -0.02}, "initial-state_part_in_r²SCAN_eV": -0.05, "final-state_part_in_r²SCAN_eV": 0.07}], "in_r²SCAN": {"bader_charge_without_and_with_the_hole_e": [0.14, 0.16], "correction_for_the_hole's_images_already_included_eV": 0.0}}, {"line": "Pt 4f7/2", "atom": "Pt4", "which_is": "surface Pt bonded to H and 9 Pt", "atoms_like_it_with_itself": 3, "bond_lengths_ang": {"H": [1.87], "Pt": "2.73 to 2.87"}, "height_over_the_clean_face's_outermost_heavy_atom_ang": 0.1, "binding_energy_eV": {"r²SCAN": 70.91, "RPBE": 70.88, "PBEsol": 70.87}, "shifts": [{"from": "the substrate's own line", "eV": {"r²SCAN": -0.15, "RPBE": -0.18, "PBEsol": -0.19}, "initial-state_part_in_r²SCAN_eV": -0.35, "final-state_part_in_r²SCAN_eV": 0.2}], "in_r²SCAN": {"bader_charge_without_and_with_the_hole_e": [-0.02, 0.04], "correction_for_the_hole's_images_already_included_eV": 0.0}}, {"line": "Pt 4f7/2", "atom": "Pt5", "which_is": "surface Pt bonded to 9 Pt, and to C of the species", "atoms_like_it_with_itself": 1, "bond_lengths_ang": {"Pt": "2.74 to 2.91", "species C": [2.06]}, "height_over_the_clean_face's_outermost_heavy_atom_ang": 0.1, "binding_energy_eV": {"r²SCAN": 71.45, "RPBE": 71.38, "PBEsol": 71.35}, "shifts": [{"from": "the substrate's own line", "eV": {"r²SCAN": 0.39, "RPBE": 0.32, "PBEsol": 0.29}, "initial-state_part_in_r²SCAN_eV": -0.08, "final-state_part_in_r²SCAN_eV": 0.47}], "in_r²SCAN": {"bader_charge_without_and_with_the_hole_e": [0.03, 0.07], "correction_for_the_hole's_images_already_included_eV": 0.0}}], "agreement_of_the_functionals": {"shifts_whose_sign_they_agree_on": 4, "shifts_whose_sign_they_disagree_on": 0, "other_shifts_within_0.1_eV_of_zero_in_one_or_more": 1, "their_mean_span": "0.17 eV, or 15% of the shifts' mean size"}, "clean_face's_top_atoms'_binding_energies_in_r²SCAN_eV": ["Pt bonded to 9 Pt, 0.0 Å deep: 70.72", "Pt bonded to 12 Pt, 2.3 Å deep: 71.01"], "structure": {"about": "In Å, with z along the outward normal. The atoms with lines are numbered, and the rest of the species and the slab's nearest atoms follow.", "cell_ang": [[11.102, 0.0, 0.0], [-5.551, 9.615, 0.0], [0.0, 0.0, 20.0]], "atoms": ["O1 0.00 0.00 0.00", "C2 1.17 0.68 0.28", "Pt3 0.44 -1.40 -1.62", "Pt4 -2.33 -6.11 -1.61", "Pt5 1.91 1.10 -1.59", "H 0.98 1.62 0.79", "H 1.89 0.03 0.79", "H -0.88 -6.92 -0.75", "Pt -1.00 1.08 -1.62", "Pt 0.52 -2.86 -3.88", "Pt -0.94 -3.75 -1.65", "Pt 4.65 1.04 -1.61", "Pt -3.71 -3.73 -1.65", "Pt 1.88 -3.75 -1.64", "Pt -5.09 -6.11 -1.68", "Pt -3.63 -5.31 -3.94", "Pt -2.36 -1.36 -1.69", "Pt 3.27 -1.35 -1.68", "Pt -2.26 -7.72 -3.91", "Pt -0.86 -0.50 -3.94", "Pt 0.54 1.90 -3.92", "Pt 1.92 -0.49 -3.92", "Pt 0.51 -6.11 -1.60", "Pt -0.86 -5.31 -3.93"]}, "run_times": ["the ground state of a slab in VASP, in PBEsol and then RPBE and then r²SCAN (69 atoms): 1,313 s on 16 vCPUs (Intel Xeon).", "a core hole of a slab in VASP, in PBEsol and then RPBE and then r²SCAN, 5 runs (69 atoms): 1,736 to 2,329 s each on 16 vCPUs (AMD EPYC, Intel Xeon)."]}